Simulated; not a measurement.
{"formula": "Ti3TaMn2", "space_group": "P4/mmm", "property": "orbital make-up of the electronic states", "method": {"name": "r²SCAN, with Löwdin's projections of the states", "program": "our DFT code", "known_error": "In our tests on 61 crystals, our DFT code and VASP agreed within 0.05 eV on a centre and 1 point on a share nine times in ten, but another choice of orbitals often changes a share by 10 to 60% of itself, and typically moves a centre by 0.1 eV, or by 0.3 for an early metal's d and 0.7 for a metal's p."}, "notes": ["Our DFT code projects the states on free atoms' orbitals, made orthogonal by Löwdin's method, and our own script averages over energy, so counts and shares are approximate.", "A shell's centre is the mean energy of the middle 80% of its filled states, over all its element's atoms, and its marks are the means around their 10% and 90% points. Its count includes its share of the bonds, so a formally empty shell has one too.", "Energies are from the Fermi level, and states are counted down to −12 eV, or −17 for Ti 3d and Ta 5d. A shell may have gaps between its marks, so its centre is a mean and needn't be a level. Weight in a distant band can pull a mark far out, and the centre too.", "Densities of states are of both spins, and are converged to about 5%, except beside narrow peaks and in dips. Those at the Fermi level are averaged over about 0.1 eV, so beside a steep edge they take in its tail.", "The rest of the states lies in shells that aren't named, such as most elements' outer s, or in no orbital, as between the atoms. Most metals' empty p shells aren't projected on, so their neighbours' counts and shares take in part of that weight.", "These states are calculated without spin–orbit coupling, which would split Ta 5d.", "The remaining notes are on the crystal's structure and ground state.", "r²SCAN can give a metal moments that are too large, or that the real one lacks, and can choose the wrong order."], "caution": "The crystal's structure or ground state is in some doubt; see the notes after the results.", "values": {"filled_shells": {"Ti 3d": {"electrons_per_atom": 2.9, "centre_eV": -1.66, "lower_mark_eV": -3.2, "upper_mark_eV": -0.4}, "Ta 5d": {"electrons_per_atom": 4.2, "centre_eV": -1.69, "lower_mark_eV": -3.4, "upper_mark_eV": -0.3}, "Mn 3d": {"electrons_per_atom": 6.0, "centre_eV": -1.59, "lower_mark_eV": -2.9, "upper_mark_eV": -0.5}}, "states_at_the_fermi_level_per_eV_per_atom": 0.9, "mean_states_per_eV_per_atom_in_ranges_from_the_fermi_level": {"−1.5 to 0 eV": 1.48, "−0.3 to 0 eV": 1.15, "0 to 0.3 eV": 0.82, "0 to 1.5 eV": 0.78}, "shares_at_the_fermi_level_percent": {"Mn 3d": 35, "Ti 3d": 34, "Ta 5d": 17, "the rest": 14}, "states_at_the_fermi_level_per_eV_per_atom_of_its_element": {"Ti 3d": 0.61, "Ta 5d": 0.9, "Mn 3d": 0.96}}, "structure": {"cell": {"a": 2.999, "c": 9.843}, "sites": [["Ti", "1a", 0, 0, 0], ["Ti", "2g", 0, 0, 0.2982], ["Ta", "1d", 0.5, 0.5, 0.5], ["Mn", "2h", 0.5, 0.5, 0.154]], "relaxed_in": "r²SCAN", "starting_structure": "a calculated one from the Alexandria database"}, "ground_state": {"method": "r²SCAN", "program": "our DFT code", "energy_above_hull_meV_per_atom": 50, "magnetic_order": "ferrimagnetic", "kind_of_order_is_decided_in_this_method": false}, "notes_on_the_results": {"notes": ["Within 1.5 eV of the Fermi level the density of states, per eV and atom and averaged over about 0.1 eV, is highest (1.98) at −1.15 eV. It stays above half of that from −2.88 to −0.03 eV, which reaches beyond those 1.5 eV. Within 1.5 eV of the Fermi level it is lowest (0.54) at +0.85 eV.", "The remaining notes are on the crystal's structure and ground state.", "The magnetic order is undecided, since the lowest states are too close to rank with confidence."]}, "run_times": {"this_property": ["Our DFT code, r²SCAN single point with density of states (6 atoms, 576 k-points, 3,388-point k-mesh for the density of states, spin-polarised): 30 s on 16 vCPUs (AMD EPYC)."]}}